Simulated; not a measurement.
{"formula": "CeAcSbO2", "space_group": "I4mm", "property": "electric field gradients and quadrupole couplings", "method": {"name": "r²SCAN", "program": "dft", "known_error": "In our tests on 74 crystals, none a known magnet or with a U, 83 quadrupole couplings lay typically 10% from the measured ones, but small ones can be far off, and in four salts with nearly degenerate d orbitals Fe's Mössbauer splittings were mostly 1.6 to 3 times too large."}, "notes": ["The gradients are for atoms at rest. Vzz is the tensor's principal value of largest size. A coupling is the size of eQVzz/h, for the isotope's tabulated quadrupole moment Q (Stone, IAEA, INDC(NDS)-0833, 2021).", "Spin–orbit coupling is left out, which can move the gradients at and beside Ce and Sb. In our tests it moved some heavy elements' by next to nothing, and Bi's in Bi₂Se₃ by over half.", "We haven't compared a gradient at Ac with measurement, so the known error doesn't cover it.", "The remaining notes are on the crystal's structure and ground state.", "r²SCAN leaves the 4f electron of trivalent Ce at the Fermi level, which can make an insulator a metal. A partly filled 4f shell has several states in r²SCAN, and a calculation can end in one that is up to 0.1 eV per atom above the lowest.", "Without a U, r²SCAN can turn an insulating oxide or halide with moments into a metal.", "r²SCAN can give a metal moments that are too large, or that the real one lacks, and can choose the wrong order."], "caution": "Some of these results are doubtful; see the notes after them.", "structure": {"cell": {"a": 4.083, "c": 13.68}, "sites": [["Ce", "2a", 0, 0, 0], ["Ac", "2a", 0, 0, 0.3162], ["Sb", "2a", 0, 0, 0.6525], ["O", "4b", 0, 0.5, 0.4179]], "relaxed_in": "r²SCAN", "starting_structure": "a calculated one from the Alexandria database"}, "values": {"sites": {"Ce": {"Vzz_1e21_V_per_m2": null}, "Ac": {"Vzz_1e21_V_per_m2": 0.7, "asymmetry": 0.75}, "Sb": {"Vzz_1e21_V_per_m2": -21.2, "asymmetry": 0.22, "Vzz_axis": "along c", "isotope": "121Sb", "quadrupole_coupling_size_MHz": 279, "highest_NQR_line_MHz": 82.8}, "O": {"Vzz_1e21_V_per_m2": -1.31, "asymmetry": 0.13, "isotope": "17O", "quadrupole_coupling_size_MHz": 0.811, "highest_NQR_line_MHz": 0.242}}}, "ground_state": {"method": "r²SCAN", "program": "dft", "energy_above_hull_meV_per_atom": 9, "magnetic_order": "antiferromagnetic"}, "notes_on_the_results": {"notes": ["In 10²¹ V/m², Vzz comes out as +11.8 (asymmetry 0.04) at Ce. That isn't given as a value, since the f shell may be partly filled, and this calculation can't be relied on for which of its orbitals are filled.", "At Sb, a coarser mesh of k-points changes the gradient by 6%.", "By Löwdin's projections, Sb's p orbital along the axis of Vzz holds 1.36 electrons, and the two across it 1.19 each on average. These counts move charge from anions to cations, so they compare only between sites with like neighbours, and to about 0.03 electron. In our tests an imbalance of under 0.2 electron followed the gradient poorly.", "At Ac and O, a coarser mesh of k-points may change the gradient by up to a quarter, or by 0.04 × 10²¹ V/m² where it is small.", "The gradients are those of the magnetic state, whose order, uneven filling of the orbitals or slight distortion can give a site a gradient or an asymmetry that the structure's symmetry forbids. Where it makes a site's atoms differ, the largest is given. Vzz runs from −1.31 to −1.19 at O. An NQR line leaves out the hyperfine field of that order, which would split it.", "The remaining notes are on the crystal's structure and ground state.", "In its magnetic order, a distortion strains the crystal by up to 0.4%, which is averaged out in the structure that is given."]}, "run_times": {"this_property": ["r²SCAN single point with electric field gradients, 2 runs (10 atoms, spin-polarised): 3.1 min (1,800 k-points) and 4.7 min (972 k-points) on 16 vCPUs.", "r²SCAN single point (10 atoms, 400 k-points, spin-polarised): 2.6 min on 16 vCPUs (Intel Xeon).", "Together these used 2.8 vCPU-hours."]}}